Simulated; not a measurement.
{"material": "Al₃Sc(111) on YAlO₃(010) (orthorhombic perovskite structure)", "family": "metal films on oxides and halides", "design": {"metal": "Al3Sc(111)", "substrate": "YAlO3(010)"}, "interface": "Al₃Sc(111) on YAlO₃(010) (orthorhombic perovskite structure)", "metal_structure": "L1₂", "model": "A clean film on a clean face, at 0 K. It is strained to a common cell with at least six of its atoms to a layer, and never to a smaller one or a multiple of that, even where the two lattices match, so it usually meets the face at many different sites. The work of adhesion is the work to part them, or twice the metal's surface energy if that is less. The contact angle follows from it by the Young–Dupré equation.", "method": "r²SCAN+rVV10 with PAW, in the DFT code. The learned potential PET-MAD searched for the face's reconstruction and the film's placing, and DFT relaxed the lowest that it found, with the ceramic's lower half held and the film's outer layers rigid. There is no dipole correction. The film was laid on two reconstructions. The first is from a search of the face's smallest cell, and the second is the lowest that fits this cell from further searches, of larger cells too. The work is counted from the more stable interface, which is the first, to the lower of the two bare slabs and of the two free films. The structures, the distances and the work before the sides relax are that interface's. The ceramic's surface energy is that of the lowest reconstruction that PET-MAD found in short searches of the face's smallest cell and of larger ones, by r²SCAN+rVV10, with its own PAW datasets and a smooth cutoff centred on 540 eV. It was relaxed on the slab's top, and the underside's share was taken off, so that the value is for a slab with it on both faces. A longer search might lower it. Each material's crystal, the ceramic's surface energy and the metal's were calculated once beforehand, and aren't among this design's timed runs. The crystals are from the DFT code, and a surface energy whose method isn't given above is from the DFT code.", "check_against_measurements": {"summary": "The work of adhesion was compared with published wetting, mostly read at second hand (Harding 1970, Ogino 1973, Li 1992, Gladkikh 2015, and others). Nearly all is of liquid drops, whose works were divided by 0.78, the median ratio of the liquids' measured tensions to the calculated surface energies. On 46 pairs, changes were 0.73 J/m² off, against 0.84 for predicting none, but changes of substrate alone were no better than predicting none, and Fe, Co and Ni on silica came out about 1 J/m² too low. So the least change is supported only for a change of metal. A single contact angle, fitted to all pairs, does better, at 0.60. Pairs that reacted in the laboratory were left out, though some are allowed here, such as Ti on MgO. The angle was not scored, and the height and the barrier are unchecked. Three pairs that were found later, on Y₂O₃ and BaTiO₃, were missed by 0.4 to 0.6 J/m², and leave those figures nearly as they are. Only 16 of the listed crystals were compared, so the rest are unchecked, as are films of Sb, Bi and compounds.", "properties": {"work of adhesion": {"bar": "missed, with an error in a change of 0.73 J/m² where at most 0.45 was allowed, and 73% of signs right where 80% were needed", "least_change_taken_as_resolved": "0.8 J/m²"}}, "failed": {"a work of adhesion's change between two substrates": "an error in a change of 0.68 J/m², against a bar of 0.45 and 0.60 for predicting no change"}}, "warnings": ["This face is polar, so half of its outermost plane was moved to the slab's other side. A real one may be compensated otherwise.", "To fit the cell, the film is strained by over 7% in one direction, far more than a thick film would hold. The work to part is that strained film's, while the metal's surface energy, which sets the contact angle and caps the work of adhesion, is the unstrained one.", "The film is perfectly ordered, and none of its elements is let gather at a face. Its contact angle is only formal."], "caution": "Some of these results are doubtful; see the notes after them.", "work_of_adhesion_J_per_m2": 0.89, "work_to_part_J_per_m2": 0.89, "work_to_part_before_sides_relax_J_per_m2": 3.29, "work_to_part_by_PET_MAD_J_per_m2": null, "given_back_as_sides_relax_J_per_m2": null, "contact_angle_degrees": 114, "metal_surface_energy_J_per_m2": 1.5, "ceramic_surface_energy_mean_of_both_faces_J_per_m2": 1.95, "first_layer_above_highest_ceramic_atom_angstrom": 1.66, "first_layer_to_nearest_ceramic_atom": {"Al–Al": {"least_angstrom": 2.49, "mean_angstrom": 2.86, "film_atoms": 6, "film_atoms_near_the_least": 4, "near_means_within_angstrom": 0.35}, "Al–O": {"least_angstrom": 1.88, "mean_angstrom": 2.89, "film_atoms": 6, "film_atoms_near_the_least": 2, "near_means_within_angstrom": 0.35}, "Al–Y": {"least_angstrom": 3.73, "mean_angstrom": 4.02, "film_atoms": 6, "film_atoms_near_the_least": 4, "near_means_within_angstrom": 0.35}, "Sc–Al": {"least_angstrom": 2.72, "mean_angstrom": 2.79, "film_atoms": 2, "film_atoms_near_the_least": 2, "near_means_within_angstrom": 0.35}, "Sc–O": {"least_angstrom": 2.08, "mean_angstrom": 2.11, "film_atoms": 2, "film_atoms_near_the_least": 2, "near_means_within_angstrom": 0.35}, "Sc–Y": {"least_angstrom": 3.65, "mean_angstrom": 3.83, "film_atoms": 2, "film_atoms_near_the_least": 1, "near_means_within_angstrom": 0.35}}, "in_the_top_angstrom_of_a_cell_of_the_bare_face": "2 O and 1 Al, for the reconstruction under the film", "area_angstrom2": 54.9, "film_principal_strains": [0.0345, -0.0795], "angle_as_laid_between_film_shortest_in_plane_bond_and_face_shortest_repeat_degrees": 27.2, "k_mesh": [5, 3, 1], "electron_barrier_with_HSE06_edges_eV": 3.33, "ceramic_HSE06_gap_on_its_mesh_eV": 7.37, "barrier_range_over_the_middle_atoms_eV": 0.22, "barrier_definition": "The bulk's HSE06 conduction edge, lined up on the electrostatic potential at the slab's middle atoms, less the slab's r²SCAN+rVV10 Fermi level. The range is the span of those atoms' line-ups. That span is between single sites of a thin, relaxed slab, and isn't the mean's error. In 173 test designs the innermost atoms alone moved the mean by at most about 0.25 eV.", "crystals": ["YAlO₃ is indexed in Pnma, with a = 5.310 Å, b = 7.362 Å, c = 5.168 Å, as DFT relaxed it. It started from the Materials Project's entry mp-3792, which PET-MAD relaxed first.", "Al₃Sc is indexed in Pm-3m, with a = 4.079 Å, as DFT relaxed it. It started from the Materials Project's entry mp-2121, which PET-MAD relaxed first."], "structure_relaxed_by_PET_MAD": {"cell_angstrom": [[0.0, 5.31, 0.0], [-10.337, 0.0, 0.0], [0.0, 0.0, 34.97]], "elements": ["Al", "Al", "O", "O", "O", "O", "Y", "Y", "Y", "Y", "O", "O", "O", "O", "O", "O", "O", "O", "Al", "Al", "Al", "Al", "O", "O", "O", "O", "Y", "Y", "Y", "Y", "O", "O", "O", "O", "O", "O", "O", "O", "Al", "Al", "Al", "Al", "O", "O", "O", "O", "Y", "Y", "Y", "Y", "O", "O", "O", "O", "O", "O", "O", "O", "Al", "Al", "Al", "Al", "O", "O", "O", "O", "Y", "Y", "Y", "Y", "O", "O", "O", "O", "O", "O", "O", "O", "Al", "Al", "Al", "Al", "Al", "Al", "Al", "Al", "Sc", "Sc", "Al", "Al", "Al", "Al", "Al", "Al", "Sc", "Sc", "Al", "Al", "Al", "Al", "Al", "Al", "Sc", "Sc", "Al", "Al", "Al", "Al", "Al", "Al", "Sc", "Sc"], "positions_angstrom": [[-2.308, 2.301, 5.73], [-7.476, 2.301, 5.73], [-2.558, 0.68, 5.5], [-7.726, 0.68, 5.5], [-0.906, 3.211, 5.828], [-6.074, 3.211, 5.828], [-2.554, 5.021, 7.372], [-7.723, 5.021, 7.372], [-10.327, 2.385, 7.584], [-5.159, 2.385, 7.584], [-4.74, 0.174, 7.537], [-9.908, 0.174, 7.537], [-3.049, 2.796, 7.29], [-8.218, 2.796, 7.29], [-1.104, 3.738, 9.005], [-6.272, 3.738, 9.005], [-1.581, 1.106, 8.958], [-6.75, 1.106, 8.958], [-2.574, 2.661, 9.37], [-7.742, 2.661, 9.37], [-5.183, 5.302, 9.292], [-0.015, 5.302, 9.292], [-3.675, 4.165, 9.636], [-8.843, 4.165, 9.636], [-4.096, 1.573, 9.689], [-9.265, 1.573, 9.689], [-5.107, 2.936, 11.189], [-10.275, 2.936, 11.189], [-2.66, 0.27, 11.145], [-7.829, 0.27, 11.145], [-2.142, 2.537, 11.182], [-7.311, 2.537, 11.182], [-0.437, 5.204, 11.152], [-5.605, 5.204, 11.152], [-4.102, 1.557, 12.687], [-9.27, 1.557, 12.687], [-3.651, 4.212, 12.687], [-8.82, 4.212, 12.687], [-5.168, 0.0, 13.01], [0.0, 0.0, 13.01], [-2.584, 2.655, 13.01], [-7.753, 2.655, 13.01], [-1.513, 1.106, 13.346], [-6.682, 1.102, 13.349], [-1.069, 3.762, 13.347], [-6.237, 3.758, 13.347], [-2.518, 5.041, 14.852], [-7.685, 5.033, 14.857], [-0.066, 2.385, 14.853], [-5.237, 2.374, 14.856], [-4.719, 0.115, 14.87], [-9.882, 0.125, 14.867], [-3.035, 2.789, 14.891], [-8.196, 2.78, 14.893], [-1.058, 3.779, 16.354], [-6.226, 3.756, 16.357], [-1.513, 1.108, 16.318], [-6.683, 1.081, 16.343], [-2.544, 2.663, 16.746], [-7.713, 2.65, 16.753], [-5.199, 5.291, 16.695], [-10.37, 5.324, 16.687], [-3.676, 4.219, 17.142], [-8.841, 4.236, 17.129], [-4.119, 1.53, 17.099], [-9.289, 1.551, 17.107], [-5.077, 2.908, 18.596], [-10.244, 2.979, 18.579], [-2.774, 0.376, 18.657], [-7.914, 0.354, 18.66], [-2.049, 2.486, 18.52], [-7.204, 2.468, 18.525], [-0.611, 5.21, 18.58], [-5.744, 5.141, 18.61], [-4.208, 1.476, 20.08], [-9.39, 1.62, 20.135], [-4.004, 4.163, 20.401], [-9.108, 4.325, 20.211], [-5.28, 0.09, 20.312], [-10.423, 0.192, 20.246], [-8.967, 7.181, 21.959], [-13.982, 4.465, 22.247], [-6.54, 8.514, 22.394], [-11.704, 5.817, 22.387], [-6.595, 5.884, 22.4], [-11.619, 8.451, 22.391], [-9.07, 4.477, 22.372], [-14.298, 7.175, 22.144], [-10.734, 4.475, 24.719], [-5.533, 7.146, 24.693], [-8.11, 5.817, 24.741], [-13.263, 8.468, 24.668], [-8.086, 8.462, 24.721], [-13.293, 5.83, 24.707], [-10.643, 7.133, 24.741], [-5.499, 4.492, 24.743], [-7.219, 4.486, 27.114], [-12.388, 7.141, 27.114], [-9.803, 8.469, 27.114], [-14.972, 5.814, 27.114], [-9.803, 5.814, 27.114], [-14.972, 8.469, 27.114], [-7.219, 7.141, 27.114], [-12.388, 4.486, 27.114], [-8.942, 7.141, 29.47], [-14.11, 4.486, 29.47], [-6.358, 8.469, 29.47], [-11.526, 5.814, 29.47], [-6.358, 5.814, 29.47], [-11.526, 8.469, 29.47], [-8.942, 4.486, 29.47], [-14.11, 7.141, 29.47]]}, "structure_relaxed_by_DFT": {"cell_angstrom": [[0.0, 5.31, 0.0], [-10.337, 0.0, 0.0], [0.0, 0.0, 34.97]], "elements": ["Al", "Al", "O", "O", "O", "O", "Y", "Y", "Y", "Y", "O", "O", "O", "O", "O", "O", "O", "O", "Al", "Al", "Al", "Al", "O", "O", "O", "O", "Y", "Y", "Y", "Y", "O", "O", "O", "O", "O", "O", "O", "O", "Al", "Al", "Al", "Al", "O", "O", "O", "O", "Y", "Y", "Y", "Y", "O", "O", "O", "O", "O", "O", "O", "O", "Al", "Al", "Al", "Al", "O", "O", "O", "O", "Y", "Y", "Y", "Y", "O", "O", "O", "O", "O", "O", "O", "O", "Al", "Al", "Al", "Al", "Al", "Al", "Al", "Al", "Sc", "Sc", "Al", "Al", "Al", "Al", "Al", "Al", "Sc", "Sc", "Al", "Al", "Al", "Al", "Al", "Al", "Sc", "Sc", "Al", "Al", "Al", "Al", "Al", "Al", "Sc", "Sc"], "positions_angstrom": [[-2.308, 2.301, 5.73], [-7.476, 2.301, 5.73], [-2.558, 0.68, 5.5], [-7.726, 0.68, 5.5], [-0.906, 3.211, 5.828], [-6.074, 3.211, 5.828], [-2.554, 5.021, 7.372], [-7.723, 5.021, 7.372], [-10.327, 2.385, 7.584], [-5.159, 2.385, 7.584], [-4.74, 0.174, 7.537], [-9.908, 0.174, 7.537], [-3.049, 2.796, 7.29], [-8.218, 2.796, 7.29], [-1.104, 3.738, 9.005], [-6.272, 3.738, 9.005], [-1.581, 1.106, 8.958], [-6.75, 1.106, 8.958], [-2.574, 2.661, 9.37], [-7.742, 2.661, 9.37], [-5.183, 5.302, 9.292], [-0.015, 5.302, 9.292], [-3.675, 4.165, 9.636], [-8.843, 4.165, 9.636], [-4.096, 1.573, 9.689], [-9.265, 1.573, 9.689], [-5.107, 2.936, 11.189], [-10.275, 2.936, 11.189], [-2.66, 0.27, 11.145], [-7.829, 0.27, 11.145], [-2.142, 2.537, 11.182], [-7.311, 2.537, 11.182], [-0.437, 5.204, 11.152], [-5.605, 5.204, 11.152], [-4.102, 1.557, 12.687], [-9.27, 1.557, 12.687], [-3.651, 4.212, 12.687], [-8.82, 4.212, 12.687], [-5.168, 0.0, 13.01], [0.0, 0.0, 13.01], [-2.584, 2.655, 13.01], [-7.753, 2.655, 13.01], [-1.513, 1.102, 13.329], [-6.685, 1.094, 13.331], [-1.065, 3.758, 13.329], [-6.234, 3.749, 13.328], [-2.522, 5.044, 14.831], [-7.682, 5.023, 14.85], [-0.057, 2.386, 14.846], [-5.233, 2.362, 14.848], [-4.724, 0.097, 14.847], [-9.881, 0.122, 14.849], [-3.024, 2.781, 14.864], [-8.191, 2.767, 14.872], [-1.058, 3.794, 16.322], [-6.229, 3.741, 16.333], [-1.519, 1.103, 16.318], [-6.673, 1.069, 16.323], [-2.543, 2.691, 16.704], [-7.712, 2.634, 16.73], [-5.203, 5.271, 16.673], [-10.347, 5.323, 16.664], [-3.679, 4.215, 17.087], [-8.828, 4.229, 17.095], [-4.12, 1.531, 17.028], [-9.283, 1.554, 17.062], [-5.091, 2.858, 18.554], [-10.23, 2.973, 18.562], [-2.695, 0.402, 18.5], [-7.911, 0.33, 18.649], [-2.053, 2.53, 18.47], [-7.204, 2.44, 18.497], [-0.554, 5.235, 18.537], [-5.739, 5.08, 18.586], [-4.131, 1.334, 19.932], [-9.351, 1.602, 20.101], [-4.212, 3.915, 20.583], [-9.139, 4.303, 20.18], [-5.253, 0.028, 20.284], [-10.428, 0.205, 20.23], [-8.928, 7.134, 21.916], [-14.1, 4.568, 22.34], [-6.575, 8.47, 22.443], [-11.75, 5.821, 22.328], [-6.525, 5.849, 22.361], [-11.637, 8.474, 22.367], [-9.036, 4.435, 22.302], [-14.248, 7.29, 21.9], [-10.744, 4.48, 24.671], [-5.536, 7.148, 24.648], [-8.119, 5.828, 24.687], [-13.281, 8.498, 24.605], [-8.118, 8.469, 24.736], [-13.315, 5.869, 24.693], [-10.655, 7.136, 24.68], [-5.537, 4.488, 24.733], [-7.246, 4.49, 27.084], [-12.415, 7.145, 27.084], [-9.831, 8.472, 27.084], [-14.999, 5.817, 27.084], [-9.831, 5.817, 27.084], [-14.999, 8.472, 27.084], [-7.246, 7.145, 27.084], [-12.415, 4.49, 27.084], [-8.969, 7.145, 29.439], [-14.138, 4.49, 29.439], [-6.385, 8.472, 29.439], [-11.554, 5.817, 29.439], [-6.385, 5.817, 29.439], [-11.554, 8.472, 29.439], [-8.969, 4.49, 29.439], [-14.138, 7.145, 29.439]]}, "notes_on_the_results": {"warnings": ["The interface on the other reconstruction lies within 0.1 J/m² of this one, which is too near to tell which would form. It has a height of 1.84 Å. It has a barrier of 3.03 eV.", "The film lies on a reconstruction that, when bare, is 1.35 J/m² above the other. The work to part assumes that the face has time to rebuild as it's bared, and would be 2.24 J/m² if it hadn't.", "The face's reconstructions come from short searches, so the film or the bare face may prefer yet another."], "why_null": "work_to_part_by_PET_MAD_J_per_m2 and given_back_as_sides_relax_J_per_m2 weren't calculated for the slabs that give the work to part."}, "run_times": ["search of a film's placings with PET-MAD (112 atoms): 80 s on 16 vCPUs (AMD EPYC).", "r²SCAN+rVV10 relaxation of a slab, 5 runs (32 to 112 atoms): 48 to 772 s each on 16 vCPUs (AMD EPYC, Intel Xeon).", "r²SCAN+rVV10 single point of a bare slab, 2 runs (80 atoms): 54 to 81 s each on 16 vCPUs (Intel Xeon).", "r²SCAN+rVV10 single point of a bare film in the DFT code, 2 runs (32 atoms): 27 to 54 s each on 16 vCPUs (Intel Xeon).", "r²SCAN+rVV10 single point of a joined cell, 2 runs (112 atoms): 49 to 115 s each on 16 vCPUs (AMD EPYC, Intel Xeon).", "r²SCAN+rVV10 single point of a crystal (20 atoms): 12 s on 16 vCPUs (Intel Xeon).", "HSE06 single point of a crystal (20 atoms): 40 s on 16 vCPUs (Intel Xeon).", "search of a film's placings with PET-MAD (112 atoms): 114 s on 16 vCPUs (AMD EPYC).", "r²SCAN+rVV10 relaxation of a joined cell (112 atoms): 535 s on 16 vCPUs (Intel Xeon).", "r²SCAN+rVV10 relaxation of a bare slab, 2 runs (80 atoms): 64 to 863 s each on 16 vCPUs (Intel Xeon).", "r²SCAN+rVV10 relaxation of a bare film in the DFT code, 2 runs (32 atoms): 71 to 99 s each on 16 vCPUs (AMD EPYC, Intel Xeon)."]}